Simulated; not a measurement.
{"formula": "LaRhAuSn2", "space_group": "P4/nmm", "property": "relaxed structure and formation energy", "method": {"name": "r²SCAN", "program": "dft", "known_error": "On alloys and other crystals with few anions or none in our tests, it missed measured formation enthalpies by 0.05 eV per atom and volumes by 1.5% on average. Its competing phases and elements may have used any of our builds. Put on one zero, their energies agreed within 0.13 meV per atom in nine of ten, but about one magnetic run in fifty ended in another state."}, "notes": ["A learned potential took the relaxation's first steps, and DFT finished it. No distortion of lower symmetry was looked for, except any that an order of spins or orbitals brings, so the crystal may be unstable against one.", "The values with spin–orbit coupling rest on a further run, with no atom moved. All the others leave it out.", "The hull is built from a list of measured and predicted phases of these elements, in the same method. Most of those were relaxed by a learned potential and then loosely by DFT, which in a few left the potential's cell as it was.", "In our tests the cohesive energies of 22 transition metals missed by 0.4 eV per atom on average, and a compound carries its elements' errors in proportion.", "The states at the Fermi level are averaged over about 0.1 eV.", "A label such as Sn1 counts that element's sites, in the structure's order.", "The formation energy is relative to double hcp La, fcc Rh, fcc Au and grey Sn.", "r²SCAN puts grey tin, the reference for Sn, about 0.1 eV per atom too far below white tin, the metal (against the real difference in Mehl et al., arXiv:2010.07168). So a metal's formation energy can be about 0.1 eV too high for each Sn atom, as our fit to measured intermetallics also finds, with a wide scatter. That changes its energy above the hull only where elemental Sn is a competing phase."], "values": {"formation_energy_eV_per_atom": -0.778, "energy_above_hull_meV_per_atom": 0, "cohesive_energy_eV_per_atom": 4.64, "band_gap_eV": 0.0, "states_at_fermi_level_per_eV_per_atom": 0.48, "unenhanced_sommerfeld_coefficient_mJ_per_K2_per_mol_of_atoms": 1.13, "density_g_per_cm3": 9.75, "volume_Å3_per_atom": 23.04, "magnetic_order": "none", "formation_energy_with_spin_orbit_eV_per_atom": -0.78, "band_gap_with_spin_orbit_eV": 0.0, "states_at_fermi_level_with_spin_orbit_per_eV_per_atom": 0.48, "dimensions_of_bonding": 3, "is_polar": false, "nearest_neighbours_Å": {"Rh–Sn": 2.55, "Au–Sn": 2.78, "La–Sn": 3.47}, "neighbours": {"La": "8 Sn (4 at 3.47 and 4 at 3.54 Å), 4 Au at 3.54 Å and 4 Rh at 3.58 Å [1 more Sn at 4.21 Å]", "Rh": "5 Sn (1 at 2.55 and 4 at 2.64 Å) and 4 La at 3.58 Å", "Au": "4 Sn at 2.78 Å, 4 Au at 3.28 Å and 4 La at 3.54 Å", "Sn1": "4 Rh at 2.64 Å, 4 Sn at 3.28 Å and 4 La at 3.54 Å", "Sn2": "1 Rh at 2.55 Å, 4 Au at 2.78 Å and 4 La at 3.47 Å"}, "lowest_mixture_of_other_formulas": [{"formula": "LaRh4Sn6", "space_group": "I-42m", "share_of_atoms": 0.471, "formation_energy_eV_per_atom": -0.633, "structure_is_from": "OQMD"}, {"formula": "LaAuSn", "space_group": "P6_3mc", "share_of_atoms": 0.343, "formation_energy_eV_per_atom": -0.956, "structure_is_from": "the Materials Project"}, {"formula": "LaAu3", "space_group": "P2_1/m", "share_of_atoms": 0.114, "formation_energy_eV_per_atom": -0.774, "structure_is_from": "our own calculations"}, {"formula": "LaRh2Sn2", "space_group": "P4/nmm", "share_of_atoms": 0.071, "formation_energy_eV_per_atom": -0.813, "structure_is_from": "OQMD"}], "energy_above_that_mixture_meV_per_atom": -5}, "structure": {"origin_choice": 2, "cell": {"a": 4.643, "c": 10.687}, "sites": [["La", "2c", 0.25, 0.25, 0.2497], ["Rh", "2c", 0.25, 0.25, 0.6176], ["Au", "2a", 0.75, 0.25, 0], ["Sn", "2b", 0.75, 0.25, 0.5], ["Sn", "2c", 0.25, 0.25, 0.8561]], "relaxed_in": "r²SCAN", "before_relaxation": {"source": "a calculated one from the Open Quantum Materials Database", "space_group": "P4/nmm", "origin_choice": 2, "cell": {"a": 4.666, "c": 10.752}, "sites": [["La", "2c", 0.25, 0.25, 0.2496], ["Rh", "2c", 0.25, 0.25, 0.6171], ["Au", "2a", 0.75, 0.25, 0], ["Sn", "2b", 0.75, 0.25, 0.5], ["Sn", "2c", 0.25, 0.25, 0.8546]]}}, "notes_on_the_results": {"notes": ["Another structure of this formula, one from OQMD in space group P2_1/m, lies 1 meV per atom above the crystal, which counts as a tie, and has nearly the same volume.", "No lower state came from starting with parallel or opposed spins."]}, "run_times": {"relaxation_and_ground_state": ["r²SCAN single point, 7 runs (10 atoms): from 10 s (144 k-points, light settings) to 22 s (144 k-points, spin-polarised, light settings) on 4 vCPUs (AMD EPYC), summing to 1.9 min.", "r²SCAN single point, 4 runs (20 atoms, 72 k-points, spin-polarised, light settings): 11 to 26 s each on 16 vCPUs (AMD EPYC), summing to 68 s.", "r²SCAN relaxation (10 atoms, 192 k-points, 5 steps): 11 s on 16 vCPUs (AMD EPYC).", "r²SCAN single point with band energies (10 atoms, 196 k-points, bands at 111 k-points): 8 s on 16 vCPUs (AMD EPYC).", "r²SCAN single point with density of states (10 atoms, 147 k-points, 1,176-point k-mesh for the density of states): 9 s on 16 vCPUs (AMD EPYC).", "r²SCAN+SOC single point with density of states (10 atoms, 147 k-points, 1,176-point k-mesh for the density of states): 38 s on 16 vCPUs (AMD EPYC).", "Together these used 43 vCPU-minutes."]}}